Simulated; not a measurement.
{"formula": "GaAlTe3", "space_group": "Cc", "property": "self-trapping of a carrier as a small polaron", "of": {"carrier": "electron"}, "method": {"name": "r²SCAN+rVV10 supercell at one k-point, searched from several distortions in PBEsol, with the carrier's self-interaction avoided by taking its energy from an orbital of the distorted, neutral cell and its forces from a run with a twentieth of it, and corrected for the cell's size", "program": "VASP 6.6.1, with our DFT code for the permittivities, and pydefect 0.10.1 for the correction", "known_error": "In 34 cases in oxides and halides, of which only three were free holes, it agreed with measurement on whether a carrier traps itself."}, "notes": ["A starting distortion around a single atom was calculated for Ga, and for no other element.", "Only a few of the crystal's bonds and sites were distorted, so a trap elsewhere isn't ruled out.", "The values leave out spin–orbit coupling.", "The remaining notes are on the crystal's structure and ground state.", "Without spin–orbit coupling, a narrow gap in r²SCAN+rVV10 of a compound of Sb, Te, Hg or Tl can be too wide as well as too narrow.", "With spin–orbit coupling a gap in r²SCAN+rVV10 is usually too narrow, so it needn't be nearer the real one than the gap without."], "values": {"trapping_energy_eV": 0.0}, "structure": {"cell": {"a": 7.243, "b": 12.686, "c": 7.218, "beta": 108.55}, "sites": [["Ga", "4a", 0, 0.2505, 0], ["Al", "4a", 0.0284, 0.0866, 0.5042], ["Te", "4a", 0.3623, 0.4225, 0.6183], ["Te", "4a", 0.3894, 0.2375, 0.1119], ["Te", "4a", 0.3994, 0.083, 0.6456]], "relaxed_in": "r²SCAN+rVV10", "starting_structure": "a calculated one, made by putting other elements into a structure from the Materials Project or the Crystallography Open Database and relaxing it with the learned potential PET-OMat"}, "ground_state": {"method": "r²SCAN+rVV10", "program": "our DFT code", "energy_above_hull_meV_per_atom": 2, "magnetic_order": "none"}, "notes_on_the_results": {"notes": ["The supercell has 50 atoms, and its images lie 11.7 Å apart. In that cell, at one mean-value k-point, away from Γ, VASP relaxed two starting distortions with PBEsol, and then with r²SCAN+rVV10 the lowest that stayed localised. In r²SCAN+rVV10, at that k-point, the undistorted cell's lowest empty orbital is 53% on Te and 44% on Ga, counting only what lies within spheres about the atoms, which would miss much of it if it is s-like.", "No self-trapped electron was found. Held on and around one Ga (one with 4 Te neighbours), it costs 0.42 eV more than a free electron at the conduction-band bottom, and is on the verge of spreading out. So the trapping energy is given as 0. A large polaron, wider than the cell, isn't ruled out."]}, "run_times": {"this_property": ["Our DFT code, r²SCAN single point, 2 runs (10 atoms): 13 s (36 k-points) and 28 s (5×5×5 k-mesh) on 4 vCPUs.", "Our DFT code, r²SCAN single point with band energies (10 atoms, 36 k-points, bands at 79 k-points): 13 s on 16 vCPUs (AMD EPYC).", "Our DFT code, r²SCAN single point with band energies, 3 runs (10 atoms, 36 k-points): from 18 s (bands at 10 k-points) to 29 s (bands at 45 k-points) on 4 vCPUs (AMD EPYC), summing to 69 s.", "Our DFT code, r²SCAN DFPT Γ-point phonons, permittivity and Born charges with their ground state (10 atoms, 80 k-points, 7×7×7 k-mesh for the density and further k-points of its own for the field's response): 6.0 min on 16 vCPUs (Intel Xeon).", "pydefect, finite-size charge corrections, 3 runs: 2 to 4 s each on 4 vCPUs (AMD EPYC), summing to 9 s."]}}